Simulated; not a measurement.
{"formula": "KIn2AlCl6", "space_group": "P-3m1", "property": "Bader charges", "method": {"name": "r²SCAN+rVV10, with Bader's analysis of the density", "program": "our DFT code", "known_error": "In our tests on over 100 crystals, our DFT code's and VASP's mean charges of an element differed by 0.01 e in the median, and by about 0.3 e at most, in perchlorates, where our DFT code's match a calculation with all the electrons."}, "notes": ["A Bader charge is not an oxidation state: in a salt it's usually smaller, and in an alloy it also counts how the atoms share the space.", "Our own script averages the atoms' charges, and gives any maximum of the density on a bond between two like atoms of a non-metal or metalloid to those atoms.", "The remaining notes are on the crystal's structure and ground state.", "The gap of a halide in r²SCAN+rVV10 is typically 25 to 35% too narrow, by our tests."], "values": {"mean_charges_e": {"K": 0.87, "In": 0.8, "Al": 2.47, "Cl": -0.82}, "mean_basin_volumes_Å3": {"K": 21.2, "In": 31.2, "Al": 4.2, "Cl": 29.8}}, "structure": {"cell": {"a": 6.919, "c": 7.556}, "sites": [["K", "1a", 0, 0, 0], ["In", "2d", "1/3", "2/3", 0.3858], ["Al", "1b", 0, 0, 0.5], ["Cl", "6i", 0.1596, 0.8404, 0.6774]], "relaxed_in": "r²SCAN+rVV10", "starting_structure": "a calculated one from the Alexandria database"}, "ground_state": {"method": "r²SCAN+rVV10", "program": "our DFT code", "energy_above_hull_meV_per_atom": 66, "magnetic_order": "none"}, "notes_on_the_results": {"notes": ["The basins leave out 15% of the cell, where the density is under 0.001 electrons per bohr³."]}, "run_times": {"this_property": ["Our DFT code, r²SCAN+rVV10 single point with Bader charges (10 atoms, 144 k-points): 28 s on 4 vCPUs (Intel Xeon)."]}}